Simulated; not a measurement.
{"formula": "Ca6RhSb2", "space_group": "P-62m", "property": "orbital make-up of the electronic states", "method": {"name": "r²SCAN+rVV10, with Löwdin's projections of the states", "program": "our DFT code", "known_error": "In our tests on 61 crystals, our DFT code and VASP agreed within 0.05 eV on a centre and 1 point on a share nine times in ten, but another choice of orbitals often changes a share by 10 to 60% of itself, and typically moves a centre by 0.1 eV, or by 0.3 for an early metal's d and 0.7 for a metal's p."}, "notes": ["Our DFT code projects the states on free atoms' orbitals, made orthogonal by Löwdin's method, and our own script averages over energy, so counts and shares are approximate.", "A shell's centre is the mean energy of the middle 80% of its filled states, over all its element's atoms, and its marks are the means around their 10% and 90% points. Its count includes its share of the bonds, so a formally empty shell has one too.", "Energies are from the Fermi level, and states are counted down to −12 eV, or −17 for Sb 5s and Sb 5p. A shell may have gaps between its marks, so its centre is a mean and needn't be a level. Weight in a distant band can pull a mark far out, and the centre too.", "Densities of states are of both spins, and are converged to about 5%, except beside narrow peaks and in dips. Those at the Fermi level are averaged over about 0.1 eV, so beside a steep edge they take in its tail.", "The rest of the states lies in shells that aren't named, such as most elements' outer s, or in no orbital, as between the atoms. Most metals' empty p shells aren't projected on, so their neighbours' counts and shares take in part of that weight.", "The empty d shell of Ca is projected on for the shares, and not for the counts.", "The d shell of Ca is wide enough to take in part of the neighbours' states, so its weight at the Fermi level can be too high.", "These states are calculated without spin–orbit coupling, which would split Sb 5p.", "The remaining notes are on the crystal's structure and ground state.", "r²SCAN+rVV10 can give a metal moments that are too large, or that the real one lacks, and can choose the wrong order."], "structure": {"cell": {"a": 8.207, "c": 4.481}, "sites": [["Ca", "3f", 0.406, 0, 0], ["Ca", "3g", 0.7589, 0, 0.5], ["Rh", "1a", 0, 0, 0], ["Sb", "2d", "1/3", "2/3", 0.5]], "relaxed_in": "r²SCAN+rVV10", "starting_structure": "a calculated one from the Alexandria database"}, "values": {"filled_shells": {"Rh 4d": {"electrons_per_atom": 9.0, "centre_eV": -1.83, "lower_mark_eV": -2.2, "upper_mark_eV": -1.7}, "Sb 5s": {"electrons_per_atom": 1.8, "centre_eV": -9.47, "lower_mark_eV": -9.8, "upper_mark_eV": -7.6}, "Sb 5p": {"electrons_per_atom": 4.9, "centre_eV": -2.61, "lower_mark_eV": -3.7, "upper_mark_eV": -1.4}}, "states_at_the_fermi_level_per_eV_per_atom": 0.3, "mean_states_per_eV_per_atom_in_ranges_from_the_fermi_level": {"−1.5 to 0 eV": 0.27, "−0.3 to 0 eV": 0.27, "0 to 0.3 eV": 0.48, "0 to 1.5 eV": 0.78}, "shares_at_the_fermi_level_percent": {"Ca 3d": 50, "Sb 5p": 9, "Rh 4d": 2, "Sb 5s": 1, "the rest": 38}, "states_at_the_fermi_level_per_eV_per_atom_of_its_element": {"Ca 3d": 0.23, "Rh 4d": 0.055, "Sb 5s": 0.015, "Sb 5p": 0.12}}, "ground_state": {"method": "r²SCAN+rVV10", "program": "our DFT code", "energy_above_hull_meV_per_atom": 38, "magnetic_order": "ferromagnetic"}, "notes_on_the_results": {"notes": ["Within 1.5 eV of the Fermi level the density of states, per eV and atom and averaged over about 0.1 eV, is highest (1.33) at +1.10 eV. Within 1.5 eV of the Fermi level it is lowest (0.047) at −1.10 eV."]}, "run_times": {"this_property": ["Our DFT code, r²SCAN+rVV10 single point with density of states, 2 runs (9 atoms, 200 k-points, 1,500-point k-mesh for the density of states, spin-polarised): 69 to 85 s each on 16 vCPUs (AMD EPYC).", "Of these, the runs added for the analysis of the shells (methods run: r²SCAN+rVV10) used 18 vCPU-minutes.", "Of these, the runs added for the analysis of the Fermi level (methods run: r²SCAN+rVV10) used 23 vCPU-minutes.", "A calculation may also rest on runs that weren't added for it."]}}